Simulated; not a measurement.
{"formula": "BaCrSe2F", "space_group": "P2_1/m", "property": "orbital make-up of the electronic states", "method": {"name": "r²SCAN, with Löwdin's projections of the states", "program": "our DFT code", "known_error": "In our tests on 61 crystals, our DFT code and VASP agreed within 0.05 eV on a centre and 1 point on a share nine times in ten, but another choice of orbitals often changes a share by 10 to 60% of itself, and typically moves a centre by 0.1 eV, or by 0.3 for an early metal's d and 0.7 for a metal's p."}, "notes": ["Our DFT code projects the states on free atoms' orbitals, made orthogonal by Löwdin's method, and our own script averages over energy, so counts and shares are approximate.", "A shell's centre is the mean energy of the middle 80% of its filled states, over all its element's atoms, and its marks are the means around their 10% and 90% points. Its count includes its share of the bonds, so a formally empty shell has one too.", "What a shell has below the lowest energy that is counted, as in the 2s bands of N, O and F, is left out, so its count can be short.", "Energies are from the valence-band top, and states are counted down to −12 eV, or −17 for Ba 5p. A shell may have gaps between its marks, so its centre is a mean and needn't be a level. Weight in a distant band can pull a mark far out, and the centre too.", "The shares of the highest filled and the lowest empty state are means over any states that are degenerate with them. Those within 0.3 eV can differ, since a flatter band nearby can outweigh that state.", "The rest of the states lies in shells that aren't named, such as most elements' outer s, or in no orbital, as between the atoms. Most metals' empty p shells aren't projected on, so their neighbours' counts and shares take in part of that weight.", "The empty d shell of Ba is projected on for the shares, and not for the counts.", "The d shell of Ba is wide enough to take in part of the neighbours' states, so its weight in the filled states can be too high.", "These states are calculated without spin–orbit coupling, which would split Ba 5p and Se 4p.", "The remaining notes are on the crystal's structure and ground state.", "r²SCAN can choose the wrong magnetic order, or give one to a crystal that really has none."], "caution": "The crystal's structure or ground state is in some doubt; see the notes after the results.", "values": {"filled_shells": {"Ba 5p": {"electrons_per_atom": 6.0, "centre_eV": -12.66, "lower_mark_eV": -13.3, "upper_mark_eV": -11.4}, "Cr 3d": {"electrons_per_atom": 4.5, "centre_eV": -1.98, "lower_mark_eV": -4.4, "upper_mark_eV": -0.9}, "Se 4p": {"electrons_per_atom": 4.9, "centre_eV": -2.13, "lower_mark_eV": -3.8, "upper_mark_eV": -0.7}, "F 2p": {"electrons_per_atom": 5.6, "centre_eV": -5.67, "lower_mark_eV": -6.3, "upper_mark_eV": -4.5}}, "shares_within_0.3_eV_of_the_valence_band_top_percent": {"Se 4p": 81, "Cr 3d": 12, "Ba 5d": 3, "the rest": 4}, "shares_within_0.3_eV_of_the_conduction_band_bottom_percent": {"Cr 3d": 50, "Se 4p": 32, "Ba 5d": 7, "the rest": 10}, "shares_of_the_highest_filled_state_percent": {"Se 4p": 90, "Cr 3d": 5, "Ba 5d": 2, "the rest": 4}, "shares_of_the_lowest_empty_state_percent": {"Cr 3d": 53, "Se 4p": 27, "Ba 5d": 4, "the rest": 15}, "other_spins_edge_below_the_valence_band_top_eV": 0.2, "other_spins_edge_above_the_conduction_band_bottom_eV": 0.58, "top_and_bottom_have_opposite_spins": false}, "structure": {"cell": {"a": 7.198, "b": 3.954, "c": 8.444, "beta": 106.55}, "sites": [["Ba", "2e", 0.1856, 0.25, 0.3118], ["Cr", "2e", 0.3298, 0.25, 0.8355], ["Se", "2e", 0.6629, 0.25, 0.3621], ["Se", "2e", 0.6896, 0.25, 0.9678], ["F", "2e", 0.0448, 0.25, 0.7544]], "relaxed_in": "r²SCAN", "starting_structure": "a calculated one from the Alexandria database"}, "ground_state": {"method": "r²SCAN", "program": "our DFT code", "energy_above_hull_meV_per_atom": 31, "magnetic_order": "ferromagnetic", "kind_of_order_is_decided_in_this_method": false}, "notes_on_the_results": {"notes": ["The highest energy at which Ba 5p holds most of the states is −12.33 eV, with no empty range between that and the next filled states.", "The remaining notes are on the crystal's structure and ground state.", "The magnetic order is undecided, since the lowest states are too close to rank with confidence.", "The gap depends on the order: in r²SCAN and on the same k-points, another state, with opposed spins and no net moment, has a gap that is 0.06 eV wider.", "Without a U, the gap in r²SCAN of a compound with moments on an open d shell can be several times too narrow."]}, "run_times": {"this_property": ["Our DFT code, r²SCAN single point with density of states, 2 runs (10 atoms, 84 k-points, 784-point k-mesh for the density of states, spin-polarised): 47 to 49 s each on 16 vCPUs (AMD EPYC).", "Of these, the runs added for the analysis of the shells (methods run: r²SCAN) used 13 vCPU-minutes.", "Of these, the runs added for the analysis of the band edges (methods run: r²SCAN) used 13 vCPU-minutes.", "A calculation may also rest on runs that weren't added for it."]}}